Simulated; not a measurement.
{"formula": "Ti5Zn4Al", "space_group": "P4/mmm", "property": "magnetic moments under pressure", "method": {"name": "r²SCAN, from cells of slightly less and more volume with the shape and atoms relaxed, at 0 K", "program": "dft", "known_error": "In our tests of r²SCAN on three strongly magnetic metals, the net moment's fall with pressure was within 12% of the measured one in two of them, but three times too small in YFe₂, and in 29 crystals whose d ln m/d ln V was 1 or more, another meta-GGA found no magnetic order in half, and typically differed by a factor of two in the rest."}, "notes": ["The remaining notes are on the crystal's structure and ground state.", "r²SCAN can give a metal moments that are too large, or that the real one lacks, and can choose the wrong order."], "caution": "The crystal's structure or ground state is in some doubt; see the notes after the results.", "structure": {"cell": {"a": 2.809, "c": 19.669}, "sites": [["Ti", "1a", 0, 0, 0], ["Ti", "2g", 0, 0, 0.1977], ["Ti", "2g", 0, 0, 0.3952], ["Zn", "2h", 0.5, 0.5, 0.0988], ["Zn", "2h", 0.5, 0.5, 0.2965], ["Al", "1d", 0.5, 0.5, 0.5]], "relaxed_in": "r²SCAN", "starting_structure": "a calculated one from the Open Quantum Materials Database"}, "values": {"log_moment_slope_with_log_volume": 0.79, "hydrostatic_bulk_modulus_GPa": 116}, "ground_state": {"method": "r²SCAN", "program": "dft", "energy_above_hull_meV_per_atom": 1, "magnetic_order": "ferrimagnetic", "kind_of_order_is_decided_in_this_method": false}, "notes_on_the_results": {"notes": ["With 2% less and more volume (steps of 0.02 in ln V), and the shape and atoms relaxed, in the same magnetic order, the pressure changes by +2.42 and −2.22 GPa, which is a bulk modulus of 116 GPa. Each 1% of volume changes a by 0.35% and c by 0.31%.", "The integral of the spin density's size, which is 0.49 μB per atom, changes by −1.54% when squeezed and by +1.63% when stretched, so d ln m/d ln V is 0.79. The net moment changes by −0.037 and +0.040 μB per formula unit.", "The remaining notes are on the crystal's structure and ground state.", "The magnetic order is undecided, since the lowest states are too close to rank with confidence."]}, "run_times": {"this_property": ["r²SCAN relaxation in a fixed cell, 5 runs (10 atoms, 676 k-points, spin-polarised): from 16 s (1 step) to 29 s (3 steps) on 16 vCPUs, summing to 1.8 min."]}}